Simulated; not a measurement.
{"formula": "Pa4VO10", "space_group": "R-3m", "property": "magnetic ground state among collinear orders", "method": {"name": "r²SCAN", "program": "dft", "known_error": "On oxides and halides that come out as metals without a U in our tests, it told rightly whether a magnet has a net moment or is an antiferromagnet in 25 of 44, and gave moments to 32 of 38 that have no magnetic order. Its competing phases and elements may have used any of our builds. Put on one zero, their energies agreed within 0.13 meV per atom in nine of ten, but about one magnetic run in fifty ended in another state."}, "notes": ["The moments are spins alone, and a site's is that within a sphere whose radius is about 0.4 of its atom's shortest bond.", "A label such as Pa1 counts that element's sites, in the structure's order.", "The values with spin–orbit coupling rest on a further run, with no atom moved and the spins started along c. All the others leave it out.", "Moments that are too large can reverse the polarisation's sign, as they do in iron.", "Few compounds of Pa have been made, so a missing competing phase is likelier than usual.", "In our tests r²SCAN made most magnetic metals' net moments too large, a few by over half. A weak moment can be several times too large, and even a large one may not be real.", "Without a U, r²SCAN can turn an insulating oxide or halide with moments into a metal."], "caution": "Some of these results are doubtful; see the notes after them.", "values": {"magnetic_order": "ferrimagnetic", "kind_of_order_is_decided_in_this_method": false, "net_moment_μB_per_formula_unit": 0.71, "magnetisation_T": 0.043, "site_moments_μB": {"Pa1": 0.27, "Pa2": [0.04, -0.07], "V": [1.73, -1.73], "O4": [0.04, -0.04]}, "spin_polarisation_at_fermi_level_percent": -27, "with_spin_orbit": {"sizes_of_spin_moments_μB": {"Pa": {"from": 0.01, "to": 0.21}, "V": 1.72}, "net_spin_moment_μB_per_formula_unit": 0.66}, "without_it_on_the_same_k_points": {"sizes_of_spin_moments_μB": {"Pa": {"from": 0.02, "to": 0.29}, "V": 1.73}, "net_spin_moment_μB_per_formula_unit": 0.71}, "list_of_orders": [{"order": "the ground state's order (spins opposed in none of the V–V pairs at 3.83 Å and all at 15.12 Å)", "energy_meV_per_magnetic_atom": -2.5}, {"order": "parallel spins", "energy_meV_per_magnetic_atom": 0}, {"order": "spins opposed in 2/3 of the V–V pairs at 3.83 Å and 1/3 at 15.12 Å", "energy_meV_per_magnetic_atom": 18.5}]}, "structure": {"cell": {"a": 3.833, "c": 44.876}, "sites": [["Pa", "6c", 0, 0, 0.2018], ["Pa", "6c", 0, 0, 0.3941], ["V", "3a", 0, 0, 0], ["O", "6c", 0, 0, 0.046], ["O", "6c", 0, 0, 0.1492], ["O", "6c", 0, 0, 0.2545], ["O", "6c", 0, 0, 0.3473], ["O", "6c", 0, 0, 0.4477]], "relaxed_in": "r²SCAN", "starting_structure": "a calculated one from the Alexandria database"}, "ground_state": {"method": "r²SCAN", "program": "dft", "energy_above_hull_meV_per_atom": 66}, "notes_on_the_results": {"notes": ["By their coarse meshes of k-points, the list's energies can be several meV off.", "The polarisation is averaged over about 0.1 eV, and is negative since it favours the minority spin.", "The magnetic order is undecided, since the lowest states are too close to rank with confidence. One of them has a net moment of 2.9 μB per formula unit, and the values are for another. Spins are parallel out to 13.82 Å, and opposed in all of the V–V pairs at 15.12 Å and in none at 15.33 Å.", "This is the lowest state found from 14 collinear starts. The list's distances and energies, per V, are from rougher runs with fewer k-points, on one structure close to the final one. With the two compared states relaxed and with the full k-points, this state lies 1.3 meV per V below parallel spins.", "The starting structure's symmetry leaves electrons in a partly filled degenerate level, so strains that split it were tried too, and led to this state. Parallel spins weren't found with the same distortion, so the small difference between the two may hold more than a coupling of the spins.", "A distortion to a lower symmetry strains the crystal by up to 0.2%, which is averaged out in the structure that is given.", "It isn't a half-metal: the minority spin has a gap of 1.32 eV, but the Fermi level lies 0.28 eV above it. r²SCAN puts the filled 5f levels of protactinium too high and the empty ones too low, which can close a gap, and then makes its magnetic order and spin polarisation unreliable.", "Spin–orbit coupling takes the ground state's density of states at the Fermi level from 0.60 to 0.74 per eV per atom."]}}